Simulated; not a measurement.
{"formula": "ZnRuO4", "space_group": "P2/c", "property": "magnetic ordering temperature, exchange couplings and magnons", "method": {"name": "r²SCAN linear response, with a classical Monte Carlo", "program": "The DFT code and UppASD 6.0.2", "known_error": "On insulators it came within a fifth of the measured ordering temperature for 10 of 16 in our first test, but within a quarter for only 3 of 11 in a second, where it gave 0.5 to 5 times the measured one."}, "notes": ["These values belong to the calculated collinear order, which may well not be the real one, and another order would have others.", "The spins are turned slightly, with all the electrons free to relax, and the energy is mapped on E = −Σ J e·e over pairs of unit vectors, so a positive J favours parallel spins.", "The response is on a k-mesh of 108 points, with 252 empty bands and a smearing of 0.05 eV.", "The model leaves out anisotropy, which can hold a collinear order against a small gain.", "The Curie–Weiss temperature is much rougher than an ordering temperature, and can have the wrong sign where couplings compete.", "A coupling's neighbours are the number of such pairs that an atom of its first site has, on average.", "With the same couplings, quantum spins S would have mean-field and Curie–Weiss temperatures (S + 1)/S times as large as these classical ones.", "An element's sites are numbered as they come in the structure.", "The remaining notes are on the crystal's structure and ground state.", "r²SCAN can choose the wrong magnetic order, or give one to a crystal that really has none."], "caution": "Some of these results are doubtful; see the notes after them.", "structure": {"cell": {"a": 4.575, "b": 5.546, "c": 5.027, "beta": 92.31}, "sites": [["Zn", "2e", 0, 0.1709, 0.25], ["Ru", "2f", 0.5, 0.6625, 0.25], ["O", "4g", 0.2374, 0.1314, 0.6033], ["O", "4g", 0.2838, 0.3869, 0.0706]], "relaxed_in": "r²SCAN", "starting_structure": "a calculated one from the Open Quantum Materials Database"}, "values": {"neel_temperature_K": null, "mean_field_temperature_K": null, "curie_weiss_temperature_K": -199, "model_keeps_the_order": false, "magnon_bandwidth_meV": null, "mean_spins_with_what_they_induce_μB": {"Ru": 1.64}, "chief_couplings": [{"pair": "Ru–Ru", "distance_Å": 3.09, "neighbours": 2, "spins": "half opposed", "J_meV": -6.6}, {"pair": "Ru–Ru", "distance_Å": 4.51, "neighbours": 1, "spins": "opposed", "J_meV": 2.2}, {"pair": "Ru–Ru", "distance_Å": 4.51, "neighbours": 1, "spins": "parallel", "J_meV": 0.8}, {"pair": "Ru–Ru", "distance_Å": 4.57, "neighbours": 2, "spins": "parallel", "J_meV": 2.9}, {"pair": "Ru–Ru", "distance_Å": 5.03, "neighbours": 2, "spins": "opposed", "J_meV": -23.5}, {"pair": "Ru–Ru", "distance_Å": 5.44, "neighbours": 1, "spins": "parallel", "J_meV": -2.1}, {"pair": "Ru–Ru", "distance_Å": 5.44, "neighbours": 1, "spins": "opposed", "J_meV": -1.3}, {"pair": "Ru–Ru", "distance_Å": 5.55, "neighbours": 2, "spins": "parallel", "J_meV": 2.0}, {"pair": "Ru–Ru", "distance_Å": 7.76, "neighbours": 1, "spins": "parallel", "J_meV": 4.0}, {"pair": "Ru–Ru", "distance_Å": 7.76, "neighbours": 1, "spins": "opposed", "J_meV": 1.7}, {"pair": "Ru–Ru", "distance_Å": 7.76, "neighbours": 2, "spins": "half opposed", "J_meV": -0.2}]}, "ground_state": {"method": "r²SCAN", "program": "dft", "energy_above_hull_meV_per_atom": 45, "magnetic_order": "antiferromagnetic"}, "notes_on_the_results": {"notes": ["In this calculation it is an insulator. That is judged on a k-mesh, between whose points so narrow a gap may close. The moment on O1 (0.14 μB) counts as induced, and not as a spin.", "All of one atom's couplings add up to: Ru +61.3 meV. In such a sum each counts as positive where it favours this order. The model fades them out between 7 and 14 Å, and each sum is of the faded ones, though the chief couplings are given whole. Pairs that the crystal's symmetry relates have different couplings in this order, which no Heisenberg model on a rigid lattice would give. One cause may be that the order strains the cell, so that the pairs' lengths differ from those listed by up to 0.02 Å. The couplings are therefore averaged for all but the magnons, and then add up to: Ru +54.1 meV. In the model, parallel spins lie 53 meV per spin above this order, with the structure held.", "Cooled in UppASD, the model ends in a spiral or canted state, 2.7 meV per spin below this order. That gain is 9.0% of the cooled state's energy. In that state the Ru–Ru pairs at 3.09 Å that are parallel in this order have a mean cosine of −0.17, and the Ru–Ru pairs at 3.09 Å that are opposed in this order have a mean cosine of −0.17.", "In a classical Monte Carlo (UppASD) the cooled state orders at 112 K, against 228 K in mean field. Since that state isn't the collinear order that was calculated, neither of its temperatures is given as a value. Couplings from small turns may not hold so far from the calculated order, so they suggest only that turning some spins would lower it.", "The remaining notes are on the crystal's structure and ground state.", "In its magnetic order, a distortion strains the crystal by up to 0.2% and shifts atoms by up to 0.01 Å, which is averaged out in the structure that is given.", "Without a U, the gap in r²SCAN of a compound with moments on an open d shell can be several times too narrow.", "The ground state leaves out spin–orbit coupling, which is strong on Ru, and can change or remove the moments, and with them the order and any gap."]}, "run_times": {"this_property": ["r²SCAN single point (24 atoms, 60 k-points, spin-polarised, light settings): 7 s on 16 vCPUs (AMD EPYC).", "r²SCAN single point with exchange couplings (24 atoms, 108 k-points, spin-polarised): 15 min on 16 vCPUs (AMD EPYC).", "UppASD, classical Heisenberg Monte Carlo temperature scan with the model's ground state and spin waves (4 spins and 356 couplings per cell, supercells of some thousands of spins): 46 s on 16 vCPUs (Intel Xeon).", "Together these used 4.1 vCPU-hours."]}}